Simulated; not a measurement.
{"fragment": "cyclo[C(CH3)(SiI3)CHCHCHCH]", "formula": "SiC6H7I3", "face": "HfSi(210)", "about": "Part of a network of reactions for the thermal atomic layer deposition of HfSi on itself. The slab was cut from the crystal at rev-vdW-DF2's lattice (a = 6.878, b = 3.778, c = 5.234 Å), and is 6.0 Å thick, with its lowest 42% of atoms held and Si outermost. In rev-vdW-DF2 it had the lowest surface energy of 39 endings of 9 low-index faces that aren't polar, each in its smallest cell, at chemical potentials midway between those of the film's equilibria with its two neighbouring solids. In rev-vdW-DF2's tests of this slab with Cl, CO and an adatom, a finer k-mesh than the energies' moved an energy of adsorption by up to 0.004 eV (0.2%), a wider cell (where the site was the same) by 0.009 eV (0.5%), and more held layers by 0.07 eV (4.1%), where the percentages are of those energies' mean size.", "method": "Plane-wave PAW DFT. rev-vdW-DF2 made the structures and vibrations, from starts that learned potentials proposed, and r²SCAN+rVV10, optB88-vdW and RPBE are single points on those structures. optB88-vdW is close kin to rev-vdW-DF2, so their agreement shows little, and RPBE has no dispersion, so it binds large fragments too weakly. A star marks what is adsorbed. Each fragment is alone in its cell on a clean face, where a film that grows is crowded and rough. Energies are electronic, with no zero-point energy unless they say so. The slab is Hf48Si48, with its lowest 40 atoms held, in a cell of 2.14 nm² by 25 Å, with a dipole correction. Its k-mesh is 2×2 shifted for structures and 2×2 shifted for energies, which are extrapolated from a Gaussian smearing of 0.2 eV. Each energy had a search for lower electronic states. rev-vdW-DF2's also tested for a magnet, and the other methods have spin only where it found one. Free molecules and solids were relaxed in rev-vdW-DF2 too, in cells and meshes of their own, and each method has one cutoff for them and the slab. Atoms count as bonded within 1.22 times the sum of their covalent radii plus 0.1 Å, and hollows of different stacking aren't told apart. Wavenumbers are with the slab held still, so by the reduced mass the stretch of a bond to one of its atoms is too low, by up to about half where that atom is much the lighter.", "search": "The learned potential PET-MAD relaxed 112 starts, which were made by bringing the free molecule down onto the face, and as that could put its centre on the slab, 72 more that were docked. It then tried 96 changes to the lowest. Another learned potential relaxed 144 more starts. DFT relaxed 4 of the proposed structures.", "known_errors": ["Against 9 binding energies of H, O and small molecules on Ru, Rh and Ir, derived from measurements, the mean absolute error was 0.33 eV (29% of the mean size) in rev-vdW-DF2, 0.49 (43%) in r²SCAN+rVV10, 0.33 (29%) in optB88-vdW and 0.29 (25%) in RPBE. In rev-vdW-DF2, all of them were too strong. RPBE's error is mostly that of NH₃ and two alkanes, which it binds too weakly or not at all. In rev-vdW-DF2, 7 differences between them of over 0.2 eV (0.61 on average) were 25% off, and 100% had the right sign. So rev-vdW-DF2 missed our pass mark (0.2 eV and 25%, with differences under 50% off and 85% right in sign). Trends between faces are barely tested. No measured case had a halogen, a precursor or a large ligand, or was on Mo or a compound.", "A random 75 early fragments were searched again, about three times as hard and from another seed. In rev-vdW-DF2 that found a state over 0.1 eV lower (3% of a mean formation energy) in 6 of them, by at most 0.8 eV. The larger ones among them had had about 50 to 65 starts on PET-MAD, where later ones have 112."], "first_starts_that_became_something_else_on_PET-MAD": {"cyclo[C(CH3)(SiI2)CHCHCHCH]* + I*": 11, "cyclo[C(CH3)(SiI)CHCHCHCH]* + 2 I*": 4, "cyclo[C(CH3)(Si)CHCHCHCH]* + 3 I*": 4, "[CH3][C]1[CH][CH][CH]2[Si][CH]12* + 3 I*": 2, "others": 3}, "adsorption_energy_eV": {"reaction": "cyclo[C(CH3)(SiI3)CHCHCHCH](g) → cyclo[C(CH3)(SiI3)CHCHCHCH]*", "rev-vdW-DF2": -2.51, "r²SCAN+rVV10": -2.42, "optB88-vdW": -2.47, "RPBE": -0.08, "range": "2.43 eV, 130% of their mean size (0.09 eV without RPBE)", "signs": "agree"}, "formation_energy_eV": {"reaction": "6 CH4(g) + SiH4(g) + 3 HI(g) → cyclo[C(CH3)(SiI3)CHCHCHCH]* + 12 H2(g)", "rev-vdW-DF2": 1.88, "r²SCAN+rVV10": 2.75, "optB88-vdW": 1.82, "RPBE": 5.66, "range": "3.84 eV, 127% of their mean size (0.93 eV without RPBE)", "signs": "agree"}, "desorption": {"about": "Whole, by detailed balance with an ideal gas, assuming that every collision sticks with no barrier, on 15 sites a nm². It may react sooner. The adsorbate's atoms vibrate harmonically on a rigid slab, with imaginary modes and those under 50 cm⁻¹ raised to that, which understates the entropy of what is loosely bound.", "°C": [200, 300, 400], "rev-vdW-DF2_zero_point_change_on_adsorbing_eV": -0.03, "free_energy_of_adsorption_at_10_Pa_eV": {"rev-vdW-DF2": [-1.04, -0.74, -0.44], "r²SCAN+rVV10": [-0.95, -0.65, -0.35], "optB88-vdW": [-1.0, -0.7, -0.4]}, "log10_rate_constant_per_s": {"rev-vdW-DF2": [-7.5, -3.0, 0.2], "r²SCAN+rVV10": [-6.6, -2.2, 0.8], "optB88-vdW": [-7.1, -2.6, 0.5], "range": [0.9, 0.8, 0.6]}, "unbound_at_this_structure_or_too_weakly_bound_for_a_rate_in": ["RPBE"]}, "in_rev-vdW-DF2": {"bonded": "Si to 1 Hf and 1 Si; I to 2 Hf (×2); C to 1 Hf", "bonds_to_the_slab_Å": {"Si6–Hf(s)": [2.75], "Si6–Si(s)": [2.79], "I7–Hf(s)": [2.94, 3.22], "I8–Hf(s)": [3.1, 3.23], "C14–Hf(s)": [2.62]}, "own_bonds_Å": {"C1–C5": 1.56, "C5–Si6": 2.01, "Si6–I7": 3.02, "Si6–I8": 2.78, "Si6–I9": 2.6, "C5–C10": 1.51, "C10–C12": 1.38, "C12–C14": 1.45, "C5–C16": 1.52, "C14–C16": 1.39}, "bader_charge_e": -1.22, "bader_charges_e": {"C1": 0.03, "C5": -0.53, "Si6": 0.9, "I7": -0.47, "I8": -0.44, "I9": -0.45, "C10": -0.11, "C12": -0.1, "C14": -0.19, "C16": -0.11}, "work_function_eV": {"clean": 4.4, "with_it": 4.48}, "d_band_centre_of_the_bonded_atoms_when_clean_eV": 1.41, "largest_move_of_a_slab_atom_Å": 0.23, "wavenumbers_cm-1": "33 38 48 52 54 66 76 91 95 105 113 118 146 162 227 262 278 314 325 350 373 531 562 694 713 776 780 835 851 855 932 940 999 1040 1044 1091 1127 1231 1328 1352 1389 1428 1432 1457 2940 3013 3030 3052 3110 3114 3137", "poses_and_their_eV_above_it_on_the_structures_mesh": [["Si to 1 Hf and 1 Si; I to 2 Hf (×2); C to 1 Hf", 0.0], ["Si to 1 Si; I to 1 Hf (×2); I to 2 Hf", 0.17], ["Si to 1 Si; I to 2 Hf (×2); C to 1 Hf (×4)", 0.18]], "structure_Å": "C1 0.00 0.00 4.30; H2 1.02 0.22 4.64; H3 -0.29 -1.00 4.66; H4 -0.67 0.75 4.74; C5 -0.07 0.03 2.74; Si6 0.48 1.86 2.10; I7 3.46 1.35 2.02; I8 -2.06 2.99 2.04; I9 1.06 3.32 4.17; C10 0.77 -1.12 2.25; H11 1.85 -1.18 2.40; C12 -0.04 -2.21 2.00; H13 0.28 -3.24 1.89; C14 -1.43 -1.80 2.11; H15 -2.29 -2.48 2.14; C16 -1.47 -0.44 2.39; H17 -2.36 0.12 2.65; Hf(s) 0.18 3.23 -0.27; Si(s) -0.58 0.63 -0.17; Hf(s) 3.57 2.89 -0.80; Hf(s) 3.99 -0.33 -0.32; Hf(s) -2.84 2.06 -0.81; Hf(s) -2.33 -1.31 -0.29"}, "doubts": ["Some of these results are doubtful; see the notes after them."], "notes_on_the_results": {"doubts": ["In DFT 1 of its 4 starts didn't stay whole, and the lowest of those became cyclo[C(CH3)(SiI2)CHCHCHCH]* + I*, so this minimum may be a high and short-lived one, whose energy is no guide to how strongly the face binds it."]}, "run_times": ["a search for a fragment's poses with the learned potential PET-MAD (113 atoms): 1,982 s on 16 vCPUs (AMD EPYC).", "relaxations with a learned potential, and not DFT (113 atoms): 21 s on one shared H100.", "rev-vdW-DF2 relaxation of a slab, 5 runs (96 to 113 atoms): 89 to 2,385 s each on 16 vCPUs (AMD EPYC, Intel Xeon).", "rev-vdW-DF2 single point on a slab, with a search for lower electronic states, 3 runs (96 to 113 atoms): 130 to 369 s each on 16 vCPUs (AMD EPYC, Intel Xeon).", "r²SCAN+rVV10 single point on a slab, with a search for lower electronic states, 2 runs (96 to 113 atoms): 327 to 427 s each on 16 vCPUs (Intel Xeon).", "optB88-vdW single point on a slab, with a search for lower electronic states, 2 runs (96 to 113 atoms): 138 to 158 s each on 16 vCPUs (Intel Xeon).", "RPBE single point on a slab, with a search for lower electronic states, 2 runs (96 to 113 atoms): 66 to 95 s each on 16 vCPUs (AMD EPYC).", "rev-vdW-DF2 force constants of an adsorbate by finite differences in the DFT code, 3 runs (113 atoms): 1,267 to 3,947 s each on 16 vCPUs (AMD EPYC, Intel Xeon)."]}